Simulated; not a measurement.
{"formula": "ZnMn2O4", "space_group": "I4_1/a", "property": "infrared spectrum", "method": {"name": "r²SCAN+U (U = 1.7 eV on Mn), from the harmonic vibrations at Γ and the Born charges, with those charges from Berry phases, and with the electronic permittivity in HSE06", "program": "dft", "known_error": "In our tests of r²SCAN on 200 measured infrared and Raman lines of 41 crystals, half of the frequencies were within 1.6% and nine in ten within 7%, soft ones worst, but no intensity was compared with a measurement; none of those tests was on a magnet."}, "notes": ["In our tests HSE06's electronic permittivity was 5% below the measured one in MnO, and 7 to 25% below PBEsol+U's in four oxides.", "By symmetry, the optical modes are 3Ag + 4Bg + 4Eg, seen in Raman spectra alone; 6Au + 6Eu, seen in infrared spectra alone; and 6Bu, seen in neither.", "Only a few kinds of bond are examined in naming a mode's motion, so it may also stretch others.", "The lines are at their harmonic, transverse frequencies. Stability away from Γ wasn't calculated. Intensities are areas, averaged over directions and for a mole of the formula as it's written. A relative one has the largest as 100, and is null where symmetry forbids the line. Brackets give the direction of the field that is absorbed. Only the main shares of the kinetic energy are given.", "The remaining notes are on the crystal's structure and ground state.", "A real form can lie above another if it is made at high pressure or temperature. DFT can also misrank two forms, as r²SCAN puts rutile above anatase, and hcp Co above bcc.", "In our tests on oxides, the gap in r²SCAN with a U missed measured ones by 0.5 eV on average, and was about as often too wide as too narrow.", "r²SCAN+U can choose the wrong magnetic order, or give one to a crystal that really has none."], "values": {"infrared_active_lines": 12, "strongest_line_cm-1": 471, "its_intensity_km_per_mol": 1608, "total_intensity_km_per_mol": 4643, "highest_polar_longitudinal_frequency_cm-1": 734, "lines": [{"frequency_cm-1": 140, "symmetry": "Bu", "relative_intensity": null, "raman_active": false, "kinetic_energy": "Mn 85%"}, {"frequency_cm-1": 164, "symmetry": "Eu (⊥ c)", "relative_intensity": 2, "raman_active": false, "kinetic_energy": "Mn 49%, Zn 38%"}, {"frequency_cm-1": 164, "symmetry": "Au (∥ c)", "relative_intensity": 2, "raman_active": false, "kinetic_energy": "Zn 52%, Mn 33%, O 16%"}, {"frequency_cm-1": 169, "symmetry": "Eg", "relative_intensity": null, "raman_active": true, "kinetic_energy": "Zn 91%"}, {"frequency_cm-1": 176, "symmetry": "Bg", "relative_intensity": null, "raman_active": true, "kinetic_energy": "Zn 96%"}, {"frequency_cm-1": 188, "symmetry": "Eu (⊥ c)", "relative_intensity": 2, "raman_active": false, "kinetic_energy": "Mn 71%, Zn 19%"}, {"frequency_cm-1": 236, "symmetry": "Au (∥ c)", "relative_intensity": 0, "raman_active": false, "kinetic_energy": "Mn 99%"}, {"frequency_cm-1": 237, "symmetry": "Ag", "relative_intensity": null, "raman_active": true, "kinetic_energy": "O 100%", "motion": "stretches Mn–O"}, {"frequency_cm-1": 263, "symmetry": "Bu", "relative_intensity": null, "raman_active": false, "kinetic_energy": "Mn 92%"}, {"frequency_cm-1": 276, "symmetry": "Bg", "relative_intensity": null, "raman_active": true, "kinetic_energy": "O 100%", "motion": "stretches Mn–O"}, {"frequency_cm-1": 300, "symmetry": "Eu (⊥ c)", "relative_intensity": 29, "raman_active": false, "kinetic_energy": "Mn 47%, O 45%", "motion": "stretches Mn–O"}, {"frequency_cm-1": 315, "symmetry": "Au (∥ c)", "relative_intensity": 11, "raman_active": false, "kinetic_energy": "Mn 67%, Zn 20%"}, {"frequency_cm-1": 334, "symmetry": "Eg", "relative_intensity": null, "raman_active": true, "kinetic_energy": "O 96%", "motion": "stretches Mn–O"}, {"frequency_cm-1": 358, "symmetry": "Bu", "relative_intensity": null, "raman_active": false, "kinetic_energy": "O 60%, Mn 40%", "motion": "stretches Mn–O"}, {"frequency_cm-1": 365, "symmetry": "Eu (⊥ c)", "relative_intensity": 26, "raman_active": false, "kinetic_energy": "O 53%, Mn 40%"}, {"frequency_cm-1": 394, "symmetry": "Ag", "relative_intensity": null, "raman_active": true, "kinetic_energy": "O 100%", "motion": "stretches Mn–O"}, {"frequency_cm-1": 410, "symmetry": "Eg", "relative_intensity": null, "raman_active": true, "kinetic_energy": "O 96%", "motion": "stretches Mn–O and Zn–O"}, {"frequency_cm-1": 419, "symmetry": "Au (∥ c)", "relative_intensity": 6, "raman_active": false, "kinetic_energy": "O 92%", "motion": "stretches Mn–O"}, {"frequency_cm-1": 435, "symmetry": "Bu", "relative_intensity": null, "raman_active": false, "kinetic_energy": "Mn 62%, O 38%"}, {"frequency_cm-1": 471, "symmetry": "Eu (⊥ c)", "relative_intensity": 100, "raman_active": false, "kinetic_energy": "O 77%, Mn 22%", "motion": "stretches Mn–O"}, {"frequency_cm-1": 482, "symmetry": "Bg", "relative_intensity": null, "raman_active": true, "kinetic_energy": "O 96%", "motion": "stretches Zn–O and Mn–O"}, {"frequency_cm-1": 520, "symmetry": "Au (∥ c)", "relative_intensity": 55, "raman_active": false, "kinetic_energy": "O 78%, Mn 22%", "motion": "stretches Mn–O"}, {"frequency_cm-1": 528, "symmetry": "Bu", "relative_intensity": null, "raman_active": false, "kinetic_energy": "O 90%", "motion": "stretches Mn–O"}, {"frequency_cm-1": 578, "symmetry": "Bg", "relative_intensity": null, "raman_active": true, "kinetic_energy": "O 100%", "motion": "stretches Mn–O"}, {"frequency_cm-1": 582, "symmetry": "Au (∥ c)", "relative_intensity": 47, "raman_active": false, "kinetic_energy": "O 73%, Mn 27%", "motion": "stretches Mn–O"}, {"frequency_cm-1": 591, "symmetry": "Eu (⊥ c)", "relative_intensity": 9, "raman_active": false, "kinetic_energy": "O 75%, Mn 25%", "motion": "stretches Mn–O"}, {"frequency_cm-1": 592, "symmetry": "Eg", "relative_intensity": null, "raman_active": true, "kinetic_energy": "O 99%", "motion": "stretches Mn–O"}, {"frequency_cm-1": 645, "symmetry": "Bu", "relative_intensity": null, "raman_active": false, "kinetic_energy": "O 88%", "motion": "stretches Mn–O and Zn–O"}, {"frequency_cm-1": 652, "symmetry": "Ag", "relative_intensity": null, "raman_active": true, "kinetic_energy": "O 100%", "motion": "stretches Zn–O and Mn–O"}]}, "structure": {"origin_choice": 2, "cell": {"a": 6.097, "c": 8.07}, "sites": [["Zn", "4a", 0, 0.25, 0.125], ["Mn", "8d", 0, 0, 0.5], ["O", "16f", 0.025, 0.0162, 0.7359]], "relaxed_in": "r²SCAN+U (U = 1.7 eV on Mn)", "starting_structure": "a calculated one from the Materials Project"}, "measured": ["The measured highest Raman-active phonon that isn't an LO mode is 679 cm⁻¹, at room temperature, by Raman scattering, on grains segregated in a Mn-doped ZnO ceramic, for the crystal whose published structure has space group I4_1/amd (Almeida Lage et al., arXiv:2009.14778, 2020).", "A measured frequency includes anharmonicity, which a harmonic one leaves out, and a mode that the measurement doesn't see can lie higher."], "ground_state": {"method": "r²SCAN+U", "program": "dft", "energy_above_hull_meV_per_atom": 19, "magnetic_order": "antiferromagnetic"}, "notes_on_the_results": {"notes": ["The Born charges, as means over directions and each element's atoms, are 2.39 for Zn, 3.01 for Mn and −2.10 for O. A line's dipole needn't follow from the mean Born charges, since their principal values run from 1.94 to 4.28 for Mn and from −2.48 to −1.64 for O.", "The remaining notes are on the crystal's structure and ground state.", "The crystal lies 19 meV per atom above another structure of this formula, a measured one (COD 9012842) in space group I4_1/amd."]}, "run_times": {"this_property": ["r²SCAN+U finite-difference Γ-point phonons with their ground state (14 atoms, 144 k-points, spin-polarised): 5.7 min on 16 vCPUs (Intel Xeon).", "r²SCAN+U single point with Berry-phase polarisation, 12 runs (14 atoms, 7×7×7 k-mesh, spin-polarised): 31 to 95 s each on 16 vCPUs (Intel Xeon), summing to 12 min.", "HSE06 single point (14 atoms, 4×4×4 k-mesh, spin-polarised): 3.6 min on 16 vCPUs (Intel Xeon).", "HSE06 DFPT permittivity and Born charges with their ground state (14 atoms, 4×4×4 k-mesh, further k-points of its own for the field's response, spin-polarised): 5.5 min on 32 vCPUs (Intel Xeon).", "Together these used 8.5 vCPU-hours."]}}